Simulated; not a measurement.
{"formula": "Pd4CuZn3", "space_group": "I4/mmm", "property": "phonon-limited electrical resistivity", "method": {"name": "An attempt at harmonic phonons and their coupling to the electrons by linear response in r²SCAN, without spin–orbit coupling, and then at the Boltzmann equation, whose result our own script scales to the converged plasma energy", "program": "dft", "known_error": "In our tests, several metals that have been made had an imaginary phonon in PBEsol, and of the 48 that didn't, three had one in r²SCAN."}, "notes": ["The DFT code relaxed the crystal again in r²SCAN, where its volume is the same. Linear response gave its harmonic phonons and their coupling to the electrons, on a mesh that stands for a supercell 12 Å wide. The electrons' smearing of 0.4 eV, with which the phonons were calculated, can hide a weak charge-density wave. For the sums over the Fermi surface, the phonons and their coupling were interpolated onto a much denser mesh."], "caution": "Some of these results are doubtful; see the notes after them.", "values": {"resistivity_300K_microohm_cm": null}, "structure": {"cell": {"a": 4.312, "c": 11.792}, "sites": [["Pd", "8g", 0, 0.5, 0.1249], ["Cu", "2a", 0, 0, 0], ["Zn", "2b", 0, 0, 0.5], ["Zn", "4e", 0, 0, 0.2477]], "relaxed_in": "r²SCAN", "starting_structure": "a calculated one from the Alexandria database"}, "ground_state": {"method": "r²SCAN", "program": "dft", "energy_above_hull_meV_per_atom": 4, "magnetic_order": "none"}, "notes_on_the_results": {"notes": ["No value is given. Its phonons are real at the calculated wavevectors but come out imaginary between them, as they do in a crystal that is nearly unstable, or on a mesh that is too coarse. One such is 1.7i meV, which may be a real instability or the interpolation's fault. There were 2 runs, in which the phonons' mesh, the k-points and the Fermi surface's mesh stood for supercells of the following widths. At 12, 37 and 97 Å, some phonons came out imaginary between the calculated wavevectors, and λ was 0.20. At 17, 34 and 102 Å, some phonons came out imaginary between the calculated wavevectors. No larger mesh was tried, by our limits on a calculation's memory and time. The last run that gave numbers is the one at 12, 37 and 97 Å.", "The run's numbers follow all the same. They may be far off.", "By the Boltzmann equation, phonons give a perfect crystal 5.43 μΩ cm at 300 K, as the inverse of its mean conductivity. It is 5.10 in the plane of a and b, and 6.23 along c.", "Carriers, in r²SCAN: a plasma energy of 6.20 eV, 0.31 states per eV per atom at the Fermi level, and a root mean square speed of 0.80 × 10⁶ m/s. The plasma energy is a root mean square over directions. It is 6.46 in the plane of a and b, and 5.66 along c.", "Scattering: λ = 0.20, and λ_tr = 0.19 with each collision counted by how much it turns the current. Half of λ_tr comes from phonons under 12.7 meV. The lifetime, by Drude's formula, is 23.4 fs.", "In μΩ cm, the resistivity is 1207 λ_tr over the square of the plasma energy in eV, times 0.97 for how fully 300 K excites the phonons, and times 0.93 for the rest: the current favours the states that scatter least, and the bands change within kT of the Fermi level. With only the temperature and the phonons' excitation changed, as in Ziman's formula, it rises by 0.352% per K at 300 K, and falls to 1.00 μΩ cm at 77 K, where that formula errs high. Half of the resistivity at 77 K comes from phonons under 11.2 meV.", "The mean free path, weighted by the current, is 26.9 nm. A square wire 8 nm wide along a, the best of three directions at right angles, would have 19.3 μΩ cm, if its walls scatter every electron diffusely. Wires in other directions may differ: in our two tests on cubic metals, they gave up to 7% more in NiAl, and about twice as much in ReO₃.", "By Drude's formula, the resistivity is scaled from the plasma energy on the Fermi surface's mesh to the converged one. The mean free path isn't scaled, and its change with the mesh isn't given. With an eighth of the points on the mesh for the Fermi surface, the resistivity comes out 3% lower, and changes by up to 3% along single directions, and the wire's differs by under 1%. The full mesh's density of states is within 3% of the converged one. These numbers are from the run at 12, 37 and 97 Å. At q = (0.5, 0, 0.5) in the reciprocal axes of the cell that is given, where a distortion would double the primitive cell, the phonons are merely interpolated, so an instability there could be missed. The usual correction of the interpolated phonons, from a finer mesh of k-points, couldn't be had, so they are interpolated plainly, which can put λ a fifth or more off."]}, "run_times": {"this_property": ["r²SCAN single point, 2 runs (8 atoms): 9 s (100 k-points) and 21 s (864 k-points) on 4 vCPUs (Intel Xeon).", "r²SCAN relaxation (8 atoms, 400 k-points, 4 steps): 20 s on 4 vCPUs (Intel Xeon).", "r²SCAN DFPT electron–phonon coupling with its ground state, Boltzmann resistivity and Eliashberg equations (8 atoms, 432 k-points, 16-point q-mesh, 8,192-point fine k- and q-mesh): 2.5 h on 60 vCPUs (Intel Xeon).", "r²SCAN DFPT electron–phonon coupling with its ground state, Boltzmann resistivity and Eliashberg equations, completed despite an imaginary phonon (8 atoms, 256 k-points, 32-point q-mesh, 6,912-point fine k- and q-mesh): 66 min on 60 vCPUs (Intel Xeon).", "Together these used 214 vCPU-hours."]}}